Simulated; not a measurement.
{"formula": "TiTaV2O6", "space_group": "P1", "property": "relaxed structure and formation energy", "method": {"name": "r²SCAN+U (U = 1.4 eV on Ti and 1 eV on V)", "program": "dft", "known_error": "On oxides and halides with a U in our tests, it missed measured formation enthalpies by 0.03 eV per atom and volumes by 1% on average. Its competing phases and elements may have used any of our builds. Put on one zero, their energies agreed within 0.13 meV per atom in nine of ten, but about one magnetic run in fifty ended in another state."}, "notes": ["A learned potential took the relaxation's first steps, and DFT finished it. No distortion of lower symmetry was looked for, except any that an order of spins or orbitals brings, so the crystal may be unstable against one.", "The values with spin–orbit coupling rest on a further run, with no atom moved and the spins started along c. All the others leave it out.", "The hull is built from a list of measured and predicted phases of these elements, in the same method. Most of those were relaxed by a learned potential and then loosely by DFT, which in a few left the potential's cell as it was.", "The energies of the metals with a U, and of O₂, F₂ and Cl₂, each have a shift that is fitted to measured formation enthalpies.", "A label such as V1 counts that element's sites, in the structure's order.", "The formation energy is relative to Ti's fitted energy, bcc Ta, V's fitted energy and O₂'s fitted energy.", "Our list of phases has no other structure of this formula, so none was compared.", "Its gap is called direct or indirect in the zone of the magnetic cell, which is twice as large as the crystal's primitive cell and folds its bands.", "In our tests on oxides, the gap in r²SCAN with a U missed measured ones by 0.5 eV on average, and was about as often too wide as too narrow.", "r²SCAN+U can choose the wrong magnetic order, or give one to a crystal that really has none.", "With a U, an order of the d orbitals can distort a crystal far more than it really does."], "caution": "Some of these results are doubtful; see the notes after them.", "values": {"formation_energy_eV_per_atom": -2.795, "energy_above_hull_meV_per_atom": 22, "band_gap_eV": 1.25, "gap_is_direct": false, "least_direct_gap_eV": 1.39, "density_g_per_cm3": 6.42, "volume_Å3_per_atom": 11.04, "magnetic_order": "antiferromagnetic", "kind_of_order_is_decided_in_this_method": true, "net_moment_μB_per_formula_unit": 0.0, "formation_energy_with_spin_orbit_eV_per_atom": -2.794, "band_gap_with_spin_orbit_eV": 1.19, "dimensions_of_bonding": 3, "is_polar": true, "nearest_neighbours_Å": {"Ti–O": 1.94, "Ta–O": 1.95, "V–O": 2.09}, "neighbours": {"Ti": "6 O at 1.94 to 2.18 Å [TiO₆ octahedron, uneven bonds, angles 80 to 99°]", "Ta": "6 O at 1.95 to 2.12 Å [TaO₆ octahedron, angles 81 to 99°]", "V1 and V2": "6 O at 2.09 to 2.14 Å [VO₆ octahedron, angles 79 to 102°]", "O1, O3, O4, O5 and O6": "1 Ta at 1.95 to 2.06 Å, 2 V at 2.09 to 2.14 Å and 1 Ti at 2.04 to 2.18 Å", "O2": "1 Ti at 1.94 Å, 2 V at 2.11 and 2.14 Å and 1 Ta at 2.12 Å"}, "shortest_distances_of_other_pairs_Å": {"Ta–V": 2.8, "Ti–V": 2.82, "Ti–Ta": 3.78, "V–V": 3.79}, "lowest_mixture_of_other_formulas": [{"formula": "TiVO3", "space_group": "R-3", "share_of_atoms": 0.5, "formation_energy_eV_per_atom": -2.905, "structure_is_from": "the Materials Project"}, {"formula": "Ta2VO6", "space_group": "P4_2/mnm", "share_of_atoms": 0.45, "formation_energy_eV_per_atom": -3.032, "structure_is_from": "the Materials Project"}, {"formula": "V", "share_of_atoms": 0.05}], "energy_above_that_mixture_meV_per_atom": 22}, "structure": {"cell": {"a": 5.17, "b": 5.182, "c": 5.594, "alpha": 89.44, "beta": 62.53, "gamma": 60.09}, "sites": [["Ti", "1a", 0, 0, 0], ["Ta", "1a", 0.9937, 0.4996, 0.4954], ["V", "1a", 0.3836, 0.3073, 0.9068], ["V", "1a", 0.388, 0.8087, 0.4067], ["O", "1a", 0.1645, 0.6049, 0.699], ["O", "1a", 0.171, 0.7216, 0.2022], ["O", "1a", 0.4913, 0.122, 0.2115], ["O", "1a", 0.5226, 0.8819, 0.6952], ["O", "1a", 0.8875, 0.3962, 0.2108], ["O", "1a", 0.8929, 0.2248, 0.7027]], "relaxed_in": "r²SCAN+U (U = 1.4 eV on Ti and 1 eV on V)", "before_relaxation": {"source": "a calculated one from the Alexandria database", "space_group": "R3", "cell": {"a": 5.234, "c": 14.36}, "sites": [["Ti", "3a", 0, 0, 0], ["Ta", "3a", 0, 0, 0.498], ["V", "3a", 0, 0, 0.3013], ["V", "3a", 0, 0, 0.8016], ["O", "9b", 0.0405, 0.6978, 0.5683], ["O", "9b", 0.0436, 0.3459, 0.0695]]}}, "notes_on_the_results": {"notes": ["The crystal's relaxation began in space group R3 with 10 atoms in the primitive cell, and didn't keep that symmetry.", "Through its 6 O, Ti shares a face with 1 V, edges with 3 V, and corners with 6 Ta and 3 V. Through its 6 O, Ta shares a face with 1 V, edges with 3 V, and corners with 6 Ti and 3 V. Through its 6 O, V1 shares a face with 1 Ta, edges with 3 Ti, and corners with 3 Ta and 6 V (V–O–V 127 to 130°). Through its 6 O, V2 shares a face with 1 Ti, edges with 3 Ta, and corners with 3 Ti and 6 V (V–O–V 127 to 130°).", "The lowest calculated mixture of competing phases rests on the fitted energy of V, with which that metal's compounds are usually off by 0.1 eV for each of its atoms, and seldom by over 0.3. Alloys and other metal-rich compounds of V are left out in r²SCAN+U, and one of them might lower the mixture.", "Occupations of the d shells' natural orbitals, out of 1 for each spin, with U = 1.4 eV on Ti and 1 eV on V: Ti, majority 0.95, 0.24, 0.19, 0.15, 0.13 and minority 0.20, 0.18, 0.12, 0.09, 0.08; V1, majority 0.97, 0.95, 0.87, 0.17, 0.16 and minority 0.15, 0.14, 0.06, 0.05 × 2; V2, majority 0.95, 0.94, 0.89, 0.17, 0.16 and minority 0.15, 0.14, 0.06, 0.05 × 2.", "The electrons with a U may settle in several states, and this is the lowest that a search found in this cell. The orbitals with a U have less symmetry than the starting structure, and the atoms were free to follow."]}, "run_times": {"relaxation_and_ground_state": ["The learned potential PET-OMat, first guess at the structure, which DFT may not use (10 atoms): 7 s on 4 vCPUs (Intel Xeon).", "r²SCAN+U single point (10 atoms, 98 k-points, spin-polarised): 23 s on 4 vCPUs (AMD EPYC).", "r²SCAN+U search for the lowest filling of the orbitals, 3 runs (spin-polarised, light settings): from 17 s (20 atoms, 12 k-points) to 2.2 min (10 atoms, 25 k-points) on 4 vCPUs (AMD EPYC), summing to 4.4 min.", "r²SCAN+U single point, 8 runs: from 13 s (20 atoms, 24 k-points, spin-polarised, light settings) to 52 s (10 atoms, 98 k-points, spin-polarised) on 4 vCPUs (AMD EPYC), summing to 4.3 min.", "r²SCAN+U single point, 40 runs (spin-polarised): from 14 s (10 atoms, 180 k-points, light settings) to 1.8 min (20 atoms, 90 k-points, light settings) on 16 vCPUs, summing to 24 min.", "r²SCAN+U relaxation, 16 runs (spin-polarised): from 34 s (10 atoms, 7×7×7 k-mesh, 2 steps) to 2.5 min (20 atoms, 192 k-points, 9 steps) on 16 vCPUs, summing to 18 min.", "r²SCAN+U single point with band energies, 4 runs (20 atoms, spin-polarised): from 15 s (32 k-points, bands at 14 k-points) to 68 s (192 k-points, bands at 134 k-points) on 16 vCPUs (AMD EPYC), summing to 2.9 min.", "r²SCAN+U+SOC single point with band energies (20 atoms, 32 k-points, bands at 14 k-points): 30 s on 16 vCPUs (AMD EPYC).", "Together these used 13 vCPU-hours."]}}